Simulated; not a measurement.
{"formula": "BaZnF4", "space_group": "Cmc2_1", "property": "the electronic and static permittivities, Born charges and optical vibrations at Γ", "method": {"name": "the dielectric response, starting from the crystal as relaxed in r²SCAN+D3", "program": "our DFT code", "run_in": "r²SCAN+D3", "as_run": ["Our DFT code calculated the response to a field and the vibrations at Γ by perturbation theory in r²SCAN+D3, for the relaxed crystal."], "by_quantity": ["birefringence: r²SCAN+D3, of the electrons alone, at long wavelengths; in size", "refractive index: r²SCAN+D3, of the electrons alone, at long wavelengths"], "in_general": "Perturbation theory gives the electronic permittivity and, except in most magnets, the Born charges. Where it can't take the ground state's functional, another stands in. Harmonic vibrations give the ions' part. Against measurements, r²SCAN's electronic permittivity was typically 5% off (HSE06's 2%), at worst 31% high or 66% low, and the top frequency 3%. Across 120 crystals, r²SCAN's static permittivity was typically 4% off below 20, and 21% above. Our DFT code gives the electrons' response and force constants. A repeat uses VASP. Our own scripts take slopes where runs give only forces or Berry phases, impose symmetry and sum rules, find the modes, and apply Gonze and Lee's formulas."}, "notes": ["Our DFT code calculated the response to a field and the vibrations at Γ by perturbation theory in r²SCAN+D3, for the relaxed crystal."], "values": {"electronic_permittivity": 2.42, "static_permittivity": 11.7, "refractive_index": 1.556, "birefringence": 0.031, "lowest_optical_vibration_at_Γ_in_cm⁻¹": 56, "highest_vibration_at_Γ_without_the_longitudinal_shift_in_cm⁻¹": 493, "highest_vibration_at_Γ_with_the_longitudinal_shift_in_cm⁻¹": 507}, "structure": {"cell": {"a": 4.209, "b": 14.401, "c": 5.79}, "sites": [["Ba", "4a", 0, 0.1455, 0], ["Zn", "4a", 0, 0.4112, 0.0357], ["F", "4a", 0, 0.0779, 0.5441], ["F", "4a", 0, 0.3007, 0.2407], ["F", "4a", 0, 0.3295, 0.7654], ["F", "4a", 0, 0.4724, 0.3581]], "relaxed_in": "r²SCAN+D3", "starting_structure": "a measured one from the Crystallography Open Database"}, "notes_on_the_results": {"notes": ["Electronic permittivity ε∞, with the ions held: 2.46 along a, 2.37 along b and 2.43 along c, with a mean of 2.42. Well below the gap and above the vibrations, the mean gives a refractive index of 1.556, and the birefringence is 0.031.", "Born charges in e, as means over directions: Ba +2.65 (principal values +2.35, +2.76 and +2.85), Zn +2.25, F1 −1.23 (principal values −1.68, −1.14 and −0.87), F2 −1.24, F3 −1.23 (principal values −1.40, −1.25 and −1.05), F4 −1.20 (principal values −1.57, −1.03 and −1.02). For a shift and a field along c they are +2.63, +2.32, −1.11, −1.20, −1.38 and −1.26.", "Static permittivity, with the ions free and the cell held: 10.3 along a, 15.1 along b and 9.62 along c, with a mean of 11.7. Of the 9.24 that the ions add to the mean, 2.78 comes from the vibration at 56 cm⁻¹ (kinetic energy 61% Ba, 29% F and 10% Zn), 1.64 from that at 169 cm⁻¹ (78% F and 20% Zn) and 0.82 from that at 201 cm⁻¹ (87% F and 12% Ba). The polar vibrations' mean frequency, weighted by what each adds and taken over inverse squares, is 86 cm⁻¹.", "Optical vibrations at Γ, without the longitudinal shift, run from 56 to 493 cm⁻¹, and number 33. The lowest one's kinetic energy is 61% Ba, 29% F and 10% Zn, and the highest one's 97% F. With the field that a long polar wave brings, the highest frequency in any direction is 507 cm⁻¹, and that vibration's kinetic energy is 89% F and 11% Zn."]}, "run_times": {"this_calculation": ["Our DFT code, r²SCAN+D3 DFPT Γ-point phonons, permittivity and Born charges with their ground state (12 atoms, 48 k-points): 99 s on 16 vCPUs (AMD EPYC)."]}}